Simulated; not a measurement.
{"formula": "MgCdCo2F8", "space_group": "Cmmm", "property": "relaxed structure and formation energy", "method": {"name": "r²SCAN+U (U = 2.3 eV on Co)", "program": "dft", "known_error": "On oxides and halides with a U in our tests, it missed measured formation enthalpies by 0.03 eV per atom and volumes by 1% on average. Its competing phases and elements may have used any of our builds. Put on one zero, their energies agreed within 0.13 meV per atom in nine of ten, but about one magnetic run in fifty ended in another state."}, "notes": ["A learned potential took the relaxation's first steps, and DFT finished it. No distortion of lower symmetry was looked for, except any that an order of spins or orbitals brings, so the crystal may be unstable against one.", "The hull is built from a list of measured and predicted phases of these elements, in the same method. Most of those were relaxed by a learned potential and then loosely by DFT, which in a few left the potential's cell as it was.", "The energies of the metals with a U, and of O₂, F₂ and Cl₂, each have a shift that is fitted to measured formation enthalpies.", "In our tests on fluorides of Cr and Co, the method favoured the metal's higher valence by about 0.2 eV per metal atom, which bears on the energy above the hull.", "A label such as F1 counts that element's sites, in the structure's order.", "The formation energy is relative to hcp Mg, hcp Cd, Co's fitted energy and F₂'s fitted energy.", "Our list of phases has no other structure of this formula, so none was compared.", "Its gap is called direct or indirect in the zone of the magnetic cell, which is twice as large as the crystal's primitive cell and folds its bands.", "In our tests on five chlorides and bromides, the gap in r²SCAN with a U was up to 1.5 eV too narrow. We have tested no fluoride, whose gap may be several eV too narrow.", "r²SCAN+U can choose the wrong magnetic order, or give one to a crystal that really has none."], "caution": "Some of these results are doubtful; see the notes after them.", "values": {"formation_energy_eV_per_atom": -2.746, "energy_above_hull_meV_per_atom": 26, "band_gap_eV": 3.61, "gap_is_direct": false, "least_direct_gap_eV": 3.62, "density_g_per_cm3": 4.57, "volume_Å3_per_atom": 12.32, "magnetic_order": "antiferromagnetic", "kind_of_order_is_decided_in_this_method": true, "net_moment_μB_per_formula_unit": 0.0, "dimensions_of_bonding": 3, "is_polar": false, "nearest_neighbours_Å": {"Mg–F": 1.99, "Co–F": 2.01, "Cd–F": 2.17}, "neighbours": {"Mg": "6 F (4 at 1.99 and 2 at 2.03 Å) [MgF₆ octahedron, angles 85 to 95°]", "Cd": "6 F (2 at 2.17 and 4 at 2.23 Å) [CdF₆ octahedron, angles 74 to 106°]", "Co": "6 F (2 at 2.01, 2 at 2.07 and 2 at 2.08 Å) [CoF₆ octahedron, angles 72 to 103°]", "F1": "1 Mg at 2.03 Å and 2 Co at 2.07 Å", "F2": "2 Co at 2.08 Å and 1 Cd at 2.17 Å", "F3": "1 Mg at 1.99 Å, 1 Co at 2.01 Å and 1 Cd at 2.23 Å"}, "shortest_distances_of_other_pairs_Å": {"Co–Co": 3.12, "Mg–Cd": 3.25, "Mg–Co": 3.7, "Cd–Co": 3.75}, "lowest_mixture_of_other_formulas": [{"formula": "CoF2", "space_group": "P4_2/mnm", "share_of_atoms": 0.5, "formation_energy_eV_per_atom": -2.363, "structure_is_from": "the Materials Project"}, {"formula": "CdF2", "space_group": "Fm-3m", "share_of_atoms": 0.25, "formation_energy_eV_per_atom": -2.509, "structure_is_from": "the Materials Project"}, {"formula": "MgF2", "space_group": "P4_2/mnm", "share_of_atoms": 0.25, "formation_energy_eV_per_atom": -3.849, "structure_is_from": "the Materials Project"}], "energy_above_that_mixture_meV_per_atom": 26}, "structure": {"cell": {"a": 6.711, "b": 6.788, "c": 6.491}, "sites": [["Mg", "2a", 0, 0, 0], ["Cd", "2d", 0, 0, 0.5], ["Co", "4l", 0, 0.5, 0.2405], ["F", "4i", 0, 0.2992, 0], ["F", "4j", 0, 0.3203, 0.5], ["F", "8o", 0.2002, 0, 0.2261]], "relaxed_in": "r²SCAN+U (U = 2.3 eV on Co)", "before_relaxation": {"source": "a calculated one from the Alexandria database", "space_group": "Cmmm", "cell": {"a": 6.804, "b": 6.896, "c": 6.565}, "sites": [["Mg", "2a", 0, 0, 0], ["Cd", "2d", 0, 0, 0.5], ["Co", "4l", 0, 0.5, 0.2406], ["F", "4i", 0, 0.3004, 0], ["F", "4j", 0, 0.3212, 0.5], ["F", "8o", 0.201, 0, 0.2258]]}}, "notes_on_the_results": {"notes": ["Through its 6 F, Mg shares edges with 2 Cd, and corners with 8 Co. Through its 6 F, Cd shares edges with 2 Mg, and corners with 8 Co. Through its 6 F, Co shares edges with 2 Co, and corners with 4 Mg and 4 Cd.", "Occupations of the d shells' natural orbitals, out of 1 for each spin, with U = 2.3 eV on Co: Co, majority 1.00 × 5 and minority 1.00 × 2, 0.09, 0.08, 0.03.", "The electrons with a U may settle in several states, and this is the lowest that a search found in this cell."]}, "run_times": {"relaxation_and_ground_state": ["The learned potential PET-OMat, first guess at the structure, which DFT may not use (12 atoms): 8 s on 4 vCPUs (AMD EPYC).", "r²SCAN+U single point, 23 runs: from 7 s (12 atoms, 36 k-points, light settings) to 52 s (12 atoms, 256 k-points, spin-polarised) on 4 vCPUs (Intel Xeon), summing to 8.1 min.", "r²SCAN+U single point (24 atoms, 128 k-points, spin-polarised): 29 s on 16 vCPUs (Intel Xeon).", "r²SCAN+U search for the lowest filling of the orbitals, 2 runs (spin-polarised, light settings): 24 s (24 atoms, 12 k-points) and 90 s (12 atoms, 3×3×3 k-mesh) on 4 vCPUs (Intel Xeon).", "r²SCAN+U relaxation (12 atoms, 72 k-points, spin-polarised, 6 steps): 14 s on 16 vCPUs (Intel Xeon).", "r²SCAN+U single point with band energies, 2 runs (24 atoms, 128 k-points, spin-polarised): 38 s (bands at 93 k-points) and 51 s (bands at 25 k-points) on 16 vCPUs (Intel Xeon).", "Together these used 76 vCPU-minutes."]}}